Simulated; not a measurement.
{"formula": "BaCa11", "space_group": "P6/mmm", "property": "magnetic ground state among collinear orders", "method": {"name": "r²SCAN", "program": "dft", "known_error": "On metals with no moment on V to Ni or in an f shell in our tests, it told rightly whether a magnet has a net moment or is an antiferromagnet in 4 of 7, gave moments to 7 of 18 that have no magnetic order, and made weak magnets' moments several times too large. Its competing phases and elements may have used any of our builds. Put on one zero, their energies agreed within 0.13 meV per atom in nine of ten, but about one magnetic run in fifty ended in another state."}, "notes": ["The moments are spins alone, and a site's is that within a sphere whose radius is about 0.4 of its atom's shortest bond."], "caution": "Some of these results are doubtful; see the notes after them.", "values": {"magnetic_order": "antiferromagnetic", "kind_of_order_is_decided_in_this_method": true, "net_moment_μB_per_formula_unit": 0.0}, "structure": {"cell": {"a": 12.742, "c": 3.887}, "sites": [["Ba", "1a", 0, 0, 0], ["Ca", "2c", "1/3", "2/3", 0], ["Ca", "3f", 0.5, 0, 0], ["Ca", "6m", 0.1782, 0.3564, 0.5]], "relaxed_in": "r²SCAN", "starting_structure": "a calculated one from the Alexandria database"}, "ground_state": {"method": "r²SCAN", "program": "dft", "energy_above_hull_meV_per_atom": 29}, "notes_on_the_results": {"notes": ["By their coarse meshes of k-points, the list's energies can be several meV off.", "Spins are parallel out to 11.66 Å, and opposed in 2/3 of the Ba–Ba pairs at 12.74 Å and in 2/3 at 13.32 Å. The spins form alternating (100) layers, 11.0 Å apart. DFT often gives a metal weak moments that the real one lacks, so this one's may not be real.", "This is the lowest state found from five collinear starts. The list's distances and energies, per Ba, are from rougher runs with fewer k-points, on the structure relaxed from parallel spins. With the two compared states relaxed and with the full k-points, this state lies 5.0 meV per Ba below parallel spins."]}}